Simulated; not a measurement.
{"formula": "CaLaAgF6", "space_group": "P3", "property": "lattice thermal conductivity", "of": {"temperature_K": 300}, "method": {"name": "the phonons' Boltzmann equation with three-phonon, four-phonon and isotope scattering, and wave-like tunnelling between branches, on forces from r²SCAN", "program": "The DFT code, phono3py 4.13 and FourPhonon 1.3, with our own scripts for the force constants", "known_error": "In our tests near 300 K, some in PBEsol, crystals that were too anharmonic for this method or had imaginary modes came out at 0.3 to 4 times the measured value."}, "notes": ["The crystal is taken as perfectly ordered, and any mixing of its elements on one kind of site, as in a solid solution, would usually lower the conductivity, and greatly if their masses differ widely.", "Wavevectors q are in the reciprocal axes of the conventional cell.", "The remaining notes are on the crystal's structure and ground state.", "r²SCAN puts Cu's and Ag's filled d levels too high, so such a compound's gap is typically 1 to 2 eV too narrow, and can close."], "caution": "Some of these results are doubtful; see the notes after them.", "structure": {"cell": {"a": 6.218, "c": 3.694}, "sites": [["Ag", "1a", 0, 0, 0], ["Ca", "1b", "1/3", "2/3", 0.398], ["La", "1c", "2/3", "1/3", 0.8902], ["F", "3d", 0.0885, 0.6808, 0.8964], ["F", "3d", 0.3902, 0.0828, 0.3924]], "relaxed_in": "r²SCAN", "starting_structure": "a calculated one, made by putting other elements into a structure from the Materials Project or the Crystallography Open Database and relaxing it with the learned potential PET-OMat"}, "values": {"conductivity_W_per_m_K": null}, "ground_state": {"method": "r²SCAN", "program": "dft", "energy_above_hull_meV_per_atom": 15, "magnetic_order": "none"}, "notes_on_the_results": {"notes": ["The conductivity isn't settled, since at 300 K the calculated widths of its phonons are on average 12.7% of their frequencies, and we trust this perturbation theory only up to 8%. Without four-phonon scattering, whose calculated rates are unsure once they are so high, the mean width would be 6.7%. The fitted force constants give no imaginary phonon.", "The solution itself came to 1.00 W/(m K), as a mean over directions. That and the figures below may be far off, and count as no values. In our tests, crystals that were too anharmonic mostly came out at 0.4 to 0.9 times their measured conductivities, but CuI at 4 times. The force constants were fitted to the forces in 158 randomly displaced supercells, with Born charges found by perturbation theory with r²SCAN.", "By direction, the solution came to 0.87 W/(m K) in the plane of a and b, and 1.25 along c.", "The heat capacity is 2.71 MJ/(m³ K). In displacements as large as classical thermal motion's, the cubic forces are 20% of the harmonic ones. The strongest bonds set that figure, which says little of a loosely held atom. Over all the modes, most of which carry little heat, the phonons' widths are on average 12.7% of their frequencies, and would be 6.7% without four-phonon scattering. Four-phonon collisions make 34% of the scattering of those that carry the heat.", "Half of the heat is carried by phonons below 63 cm⁻¹, and nine tenths below 262, in a spectrum that reaches 425. Half is carried by free paths of over 2.5 nm, in modes that hold 1.2% of the heat capacity. Half is carried by phonons that are faster than 2.3 km/s, and half by those that live longer than 1.0 ps. These medians follow whichever modes still carry the heat, so more scattering can raise them.", "By frequency, in steps of 50 cm⁻¹ from zero, the shares of the heat are 36, 29, 14, 7, 4, 4 and 3%, with 4% above 350. By branch, counted from the lowest at each wavevector, the first 6 carry 0, 32, 17, 15, 4 and 6%, and the other 21 together 25%.", "These are the 8 modes with the largest shares of the heat on this mesh of 1,053 wavevectors, each with its number of equivalent wavevectors, its frequency, speed and lifetime, and their joint share: branch 2 at q = (1/9, 0, 0), ×6, 16 cm⁻¹, 2.3 km/s, 34 ps, 11.5%; branch 2 at q = (0, 0, 1/13), ×2, 18 cm⁻¹, 2.5 km/s, 17 ps, 2.5%; branch 2 at q = (1/9, 0, 1/13), ×6, 24 cm⁻¹, 2.4 km/s, 7.7 ps, 2.4%; branch 2 at q = (0, 1/9, 1/13), ×6, 24 cm⁻¹, 2.4 km/s, 7.0 ps, 2.2%; branch 4 at q = (0, 1/9, 1/13), ×6, 52 cm⁻¹, 5.0 km/s, 1.5 ps, 2.0%; branch 4 at q = (1/9, 0, 1/13), ×6, 52 cm⁻¹, 5.0 km/s, 1.2 ps, 1.7%; branch 4 at q = (0, 0, 1/13), ×2, 44 cm⁻¹, 5.0 km/s, 2.8 ps, 1.6%; branch 2 at q = (1/9, 1/9, 0), ×6, 27 cm⁻¹, 2.3 km/s, 5.0 ps, 1.2%. The modes nearest Γ also stand for the longer waves that the mesh misses, so their shares, and those of the lowest frequencies, depend on the mesh. The four-phonon rates are sampled at random, so the lifetime and share of a mode that is scattered mostly that way can be far off.", "It would be 44% higher without four-phonon scattering, the same with one isotope of each element, and the same by relaxation times. Tunnelling between modes gives 46% of it, or 0.46 W/(m K), which is left out of the shares of the heat above. Our own correction for the longest sound waves, which phono3py's mesh samples poorly, gives 6% of the conductivity. In grains of 100 nm, whose walls scatter every phonon, it is 0.94 W/(m K), or 94% as much. That includes 0.46 W/(m K) of tunnelling, which was calculated again with the walls' scattering added to the modes' widths. Of the heat in those grains, tunnelling aside, half is carried below 70 cm⁻¹ and nine tenths below 270, and the lowest three branches carry 45%. With tunnelling, the conductivity within such a grain is 0.81 W/(m K) along a, 0.81 along b and 1.21 along c. Tunnelling isn't calculated again for the mean values without four-phonon scattering and with one isotope of each element, but is held at 0.46 W/(m K).", "By the fitted force constants, the lowest optical mode at Γ is 16 cm⁻¹, moving the atoms mostly along c, with 73% of its kinetic energy on Ag and 15% on La; and the lowest mode of the waves that double the cell, at M, is 14 cm⁻¹, moving the atoms mostly along c, with 100% of its kinetic energy on Ag. Under 40 cm⁻¹ the fit can be off by tens of cm⁻¹, and can hide a weak instability. A mode can be low because its atoms are heavy, so these shares needn't show which atom is held most loosely.", "At 300 K its phonons are strongly damped. Heat then also shifts their frequencies, which is left out, and can change the value by a third or more.", "A separate calculation of its harmonic spectrum, by frozen waves, found no imaginary mode at its own wavevectors."]}, "run_times": {"this_property": ["Drawing of randomly displaced supercells: 1 s on 4 vCPUs (Intel Xeon).", "r²SCAN single point, 162 runs: from 7 s (27 atoms, 2×2×2 k-mesh) to 21 s (45 atoms, 2×2×2 k-mesh) on 4 vCPUs (AMD EPYC), summing to 37 min.", "r²SCAN DFPT permittivity and Born charges with their ground state (9 atoms, 72 k-points, further k-points of its own for the field's response): 13 s on 16 vCPUs (Intel Xeon).", "phono3py and FourPhonon, phonon Boltzmann transport with three-phonon scattering and randomly sampled four-phonon processes, after a fit of force constants to given forces (9 atoms, 1,053 three-phonon q-points): 3.3 min on 16 vCPUs (AMD EPYC).", "Together these used 3.4 vCPU-hours."]}}